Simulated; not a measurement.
{"formula": "Ti2Ga3Al4", "space_group": "C2/m", "property": "electric field gradients and quadrupole couplings", "method": {"name": "r²SCAN", "program": "dft", "known_error": "In our tests on 74 crystals, 83 quadrupole couplings of various elements lay typically 10% from the measured ones, and within 25% four times in five, though small ones can be far off."}, "notes": ["The gradients are for atoms at rest. Vzz is the tensor's principal value of largest size. A coupling is the size of eQVzz/h, for the isotope's tabulated quadrupole moment Q (Stone, IAEA, INDC(NDS)-0833, 2021). A site's number counts its element's sites in the structure's order."], "caution": "Some of these results are doubtful; see the notes after them.", "structure": {"cell": {"a": 9.402, "b": 3.753, "c": 8.656, "beta": 111.81}, "sites": [["Ti", "4i", 0.347, 0, 0.7825], ["Ga", "2a", 0, 0, 0], ["Ga", "4i", 0.3224, 0, 0.4449], ["Al", "4i", 0.0131, 0, 0.672], ["Al", "4i", 0.3262, 0, 0.1092]], "relaxed_in": "r²SCAN", "starting_structure": "a calculated one from the Alexandria database"}, "values": {"sites": {"Ti": {"Vzz_1e21_V_per_m2": -2.17, "asymmetry": 0.62, "isotope": "49Ti", "quadrupole_coupling_size_MHz": 12.9, "highest_NQR_line_MHz": 2.66}, "Ga1": {"Vzz_1e21_V_per_m2": 10.7, "asymmetry": 0.16, "isotope": "69Ga", "quadrupole_coupling_size_MHz": 44.3, "highest_NQR_line_MHz": 22.2}, "Ga2": {"Vzz_1e21_V_per_m2": 9.06, "asymmetry": 0.7, "isotope": "69Ga", "quadrupole_coupling_size_MHz": 37.5, "highest_NQR_line_MHz": 20.2}, "Al1": {"Vzz_1e21_V_per_m2": 1.65, "asymmetry": 0.82, "Vzz_axis": "at 45° to its shortest bond (to Al)", "isotope": "27Al", "quadrupole_coupling_size_MHz": 5.86, "highest_NQR_line_MHz": 1.6}, "Al2": {"Vzz_1e21_V_per_m2": 0.72, "asymmetry": 0.92, "Vzz_axis": "at 52° to its shortest bond (to Al)", "isotope": "27Al", "quadrupole_coupling_size_MHz": 2.54, "highest_NQR_line_MHz": 0.68}}}, "ground_state": {"method": "r²SCAN", "program": "dft", "energy_above_hull_meV_per_atom": 84, "magnetic_order": "none"}, "notes_on_the_results": {"notes": ["By Löwdin's projections, Al1's p orbital along the axis of Vzz holds 0.62 electrons, and the two across it 0.73 each on average; Al2's p orbital along the axis of Vzz holds 0.73 electrons, and the two across it 0.76 each on average. These counts move charge from anions to cations, so they compare only between sites with like neighbours, and to about 0.03 electron. In our tests an imbalance of under 0.2 electron followed the gradient poorly.", "At Ti, Ga1 and Ga2, a coarser mesh of k-points may change the gradient by up to a quarter, or by 0.04 × 10²¹ V/m² where it is small.", "Where the asymmetry is near 1, Vzz's sign and axis say little."]}, "run_times": {"this_property": ["r²SCAN single point with electric field gradients, 2 runs (9 atoms): 12 s (1,512 k-points) and 14 s (2,904 k-points) on 16 vCPUs (AMD EPYC).", "r²SCAN single point (9 atoms, 675 k-points): 6 s on 16 vCPUs (AMD EPYC).", "Together these used 8.5 vCPU-minutes."]}}